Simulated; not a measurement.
{"formula": "RbKCa2Sb2", "space_group": "P4mm", "property": "lattice thermal conductivity", "of": {"temperature_K": 600}, "method": {"name": "the phonons' Boltzmann equation with three-phonon, four-phonon and isotope scattering, and wave-like tunnelling between branches, on forces from r²SCAN+rVV10", "program": "The DFT code, phono3py 4.13 and FourPhonon 1.3, with our own scripts for the force constants", "known_error": "In our tests near 300 K, some in PBEsol, crystals that were too anharmonic for this method or had imaginary modes came out at 0.3 to 4 times the measured value."}, "notes": ["Rb and K are ordered here on sites with like surroundings, over which a real sample may mix them at random. The conductivity is the ordered model's. Scattering by disorder is left out, so the disordered alloy's may be several times lower, above all where it mixes unlike masses.", "An element's sites are numbered in the order in which the structure lists them.", "Wavevectors q are in the reciprocal axes of the conventional cell.", "The values leave out spin–orbit coupling.", "The remaining notes are on the crystal's structure and ground state.", "The gap in r²SCAN+rVV10 is typically 20 to 30% too narrow, by our tests."], "caution": "Some of these results are doubtful; see the notes after them.", "values": {"conductivity_W_per_m_K": null}, "structure": {"cell": {"a": 5.326, "c": 8.325}, "sites": [["Rb", "1a", 0, 0, 0], ["K", "1b", 0.5, 0.5, 0.2687], ["Ca", "2c", 0.5, 0, 0.6345], ["Sb", "1a", 0, 0, 0.4344], ["Sb", "1b", 0.5, 0.5, 0.8367]], "relaxed_in": "r²SCAN+rVV10", "starting_structure": "a calculated one from the Open Quantum Materials Database"}, "ground_state": {"method": "r²SCAN+rVV10", "program": "dft", "energy_above_hull_meV_per_atom": 8, "magnetic_order": "none"}, "notes_on_the_results": {"notes": ["The conductivity isn't settled, since at 600 K the calculated widths of its phonons are on average 8.9% of their frequencies, and we trust this perturbation theory only up to 8%. Without four-phonon scattering, whose calculated rates are unsure once they are so high, the mean width would be 5.3%. The fitted force constants give no imaginary phonon.", "The solution itself came to 0.63 W/(m K), as a mean over directions. That and the figures below may be far off, and count as no values. In our tests, crystals that were too anharmonic mostly came out at 0.4 to 0.9 times their measured conductivities, but CuI at 4 times. The force constants were fitted to the forces in 156 randomly displaced supercells, with Born charges found by perturbation theory with r²SCAN.", "By direction, the solution came to 0.76 W/(m K) in the plane of a and b, and 0.39 along c.", "The heat capacity is 1.04 MJ/(m³ K). In displacements as large as classical thermal motion's, the cubic forces are 29% of the harmonic ones. The strongest bonds set that figure, which says little of a loosely held atom. Over all the modes, most of which carry little heat, the phonons' widths are on average 8.9% of their frequencies, and would be 5.3% without four-phonon scattering. Four-phonon collisions make 25% of the scattering of those that carry the heat.", "Half of the heat is carried by phonons below 34 cm⁻¹, and nine tenths below 194, in a spectrum that reaches 236. Half is carried by free paths of over 5.3 nm, in modes that hold 2.2% of the heat capacity. Half is carried by phonons that are faster than 1.8 km/s, and half by those that live longer than 3.0 ps. These medians follow whichever modes still carry the heat, so more scattering can raise them.", "By frequency, in steps of 25 cm⁻¹ from zero, the shares of the heat are 36, 24, 6, 5, 2, 1, 7, 10 and 7%, with 1% above 225. By branch, counted from the lowest at each wavevector, the first 6 carry 19, 24, 18, 1, 1 and 1%, and the other 12 together 35%.", "These are the 8 modes with the largest shares of the heat on this mesh of 2,025 wavevectors, each with its number of equivalent wavevectors, its frequency, speed and lifetime, and their joint share: branch 3 at q = (1/15, 0, 0), ×4, 15 cm⁻¹, 3.5 km/s, 26 ps, 3.7%; branch 2 at q = (1/15, 1/15, 0), ×4, 14 cm⁻¹, 2.3 km/s, 54 ps, 3.0%; branch 2 at q = (1/15, 0, 1/9), ×8, 12 cm⁻¹, 1.9 km/s, 36 ps, 2.6%; branch 3 at q = (1/15, 0, 1/9), ×8, 19 cm⁻¹, 3.1 km/s, 10 ps, 2.0%; branch 2 at q = (1/15, 1/15, 1/9), ×8, 15 cm⁻¹, 2.2 km/s, 22 ps, 2.0%; branch 3 at q = (0, 0, 1/9), ×2, 14 cm⁻¹, 3.2 km/s, 22 ps, 1.4%; branch 1 at q = (1/15, 0, 0), ×4, 6 cm⁻¹, 1.6 km/s, 49 ps, 1.4%; branch 2 at q = (2/15, 1/15, 1/9), ×16, 22 cm⁻¹, 2.1 km/s, 9.7 ps, 1.4%. The modes nearest Γ also stand for the longer waves that the mesh misses, so their shares, and those of the lowest frequencies, depend on the mesh. The four-phonon rates are sampled at random, so the lifetime and share of a mode that is scattered mostly that way can be far off.", "It would be 34% higher without four-phonon scattering, 1% higher with one isotope of each element, and 1% lower by relaxation times, which treat every collision as resisting the flow. Tunnelling between modes gives 16% of it, or 0.10 W/(m K), which is left out of the shares of the heat above. Our own correction for the longest sound waves, which phono3py's mesh samples poorly, gives 7% of the conductivity. In grains of 100 nm, whose walls scatter every phonon, it is 0.56 W/(m K), or 89% as much. That includes 0.10 W/(m K) of tunnelling, which was calculated again with the walls' scattering added to the modes' widths. Of the heat in those grains, tunnelling aside, half is carried below 42 cm⁻¹ and nine tenths below 198, and the lowest three branches carry 55%. With tunnelling, the conductivity within such a grain is 0.67 W/(m K) along a, 0.67 along b and 0.33 along c. Tunnelling isn't calculated again for the mean values without four-phonon scattering and with one isotope of each element, but is held at 0.10 W/(m K).", "By the fitted force constants, the lowest optical mode at Γ is 51 cm⁻¹, moving the atoms mostly perpendicular to c, with 58% of its kinetic energy on Rb, 23% on Sb (16% on Sb1) and 14% on K; and the lowest mode of the waves that double the cell, at Z, is 19 cm⁻¹, moving the atoms mostly perpendicular to c, with 65% of its kinetic energy on Sb (34% on Sb1 and 31% on Sb2), 20% on Ca and 15% on Rb. Under 40 cm⁻¹ the fit can be off by tens of cm⁻¹, and can hide a weak instability. A mode can be low because its atoms are heavy, so these shares needn't show which atom is held most loosely.", "At 600 K its phonons are strongly damped. Heat then also shifts their frequencies, which is left out, and can change the value by a third or more.", "A separate calculation of its harmonic spectrum, by frozen waves, found no imaginary mode at its own wavevectors."]}, "run_times": {"this_property": ["Drawing of randomly displaced supercells: 1 s on 4 vCPUs (AMD EPYC).", "r²SCAN+rVV10 single point, 104 runs: from 4 s (24 atoms, 2×2×2 k-mesh) to 40 s (30 atoms, 2×2×2 k-mesh) on 16 vCPUs, summing to 26 min.", "r²SCAN+rVV10 single point, 56 runs: from 10 s (18 atoms, 6 k-points) to 47 s (18 atoms, 12 k-points) on 4 vCPUs (Intel Xeon), summing to 20 min.", "r²SCAN DFPT permittivity and Born charges with their ground state (6 atoms, 64 k-points, further k-points of its own for the field's response): 26 s on 4 vCPUs (Intel Xeon).", "phono3py and FourPhonon, phonon Boltzmann transport with three-phonon scattering and randomly sampled four-phonon processes, after a fit of force constants to given forces (6 atoms, 2,025 three-phonon q-points): 3.9 min on 16 vCPUs (AMD EPYC).", "Together these used 9.3 vCPU-hours."]}}